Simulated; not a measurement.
{"formula": "La2Pd3PtZn4", "space_group": "P-4m2", "property": "optical response and colour of a metal", "method": {"name": "r²SCAN", "program": "dft", "known_error": "In our tests on 21 metals, its reflectance near 633 nm missed the measured one by 4 percentage points in the median, but by 19 to 28 in copper, TiN and AuAl₂, and in an earlier test by 38 in VN."}, "notes": ["The spectrum is that of independent particles, without local fields or spin–orbit coupling. The free electrons' damping isn't calculated, but taken as 0.1 eV. The transitions between bands are smeared by 0.1 eV, and their lifetimes, which would smooth peaks and dips, are left out.", "A reflectance is a flat surface's at normal incidence, and the colour is that of its mirror reflection in daylight. They and ε are means over polarisations. The film is free-standing and has that mean ε, and the sunlight is AM1.5G. The sphere is far smaller than the wavelength, and a value for a range is a mean over photon energy.", "r²SCAN misplaces the f levels of La, so the transitions from or to them are unreliable.", "The lowest plasmon is taken as the first energy at which ε₁ rises through zero with an ε₂ under 2, or under 5 if that zero is sharp. The strongest peak of energy loss can lie far higher. Over 8 eV ε₁ often grazes zero, so the plasmon can be many eV wide, and another zero could have counted. Its energy hasn't been tested against measurement."], "values": {"unscreened_plasma_energy_of_free_electrons_eV": 4.28, "least_unscreened_plasma_energy_over_polarisations_eV": 3.65, "polarisation_of_plasmon_and_onset": "across c", "lowest_plasmon_eV": 10.89, "interband_onset_eV": null, "reflectance_percent": {"450 nm": 48, "550 nm": 57, "633 nm": 56, "650 nm": 59}, "permittivity_at_633_nm": {"ε1": -5.2, "ε2": 12}, "interband_ε2": {"0.5 eV": 99, "0.75 eV": 55, "1 eV": 39, "1.25 eV": 26, "1.5 eV": 19, "2 eV": 13, "3 eV": 9.1, "5 eV": 4.8}, "plasmonic_quality_−ε1/ε2_at_633_nm": 0.41, "colour_CIELAB": {"L*": 79, "a*": -3, "b*": 7, "C*": 7}, "sunlight_absorbed_by_an_opaque_piece_percent": 35, "daylight_through_a_10_nm_film_percent": 31, "width_of_hyperbolic_range_eV": 0.0, "absorption_of_a_small_sphere_in_water_um2_per_um3": {"400 to 700 nm": 23, "700 to 1350 nm": 5.0}, "mean_interband_ε2_from_800_to_2500_nm": 43}, "structure": {"cell": {"a": 4.291, "c": 10.467}, "sites": [["La", "2g", 0, 0.5, 0.2428], ["Pd", "1a", 0, 0, 0], ["Pd", "2g", 0, 0.5, 0.6315], ["Pt", "1b", 0.5, 0.5, 0], ["Zn", "1c", 0.5, 0.5, 0.5], ["Zn", "1d", 0, 0, 0.5], ["Zn", "2g", 0, 0.5, 0.871]], "relaxed_in": "r²SCAN", "starting_structure": "a calculated one from the Alexandria database"}, "ground_state": {"method": "r²SCAN", "program": "dft", "energy_above_hull_meV_per_atom": 45, "magnetic_order": "none"}, "notes_on_the_results": {"notes": ["The free electrons' plasma energy is 4.28 eV (4.6 across c and 3.6 along c). The plasmon is given for light polarised across c, where the crystal conducts best. That polarisation's ε₁ first rises through zero at 7.27 eV, but with an ε₂ of 3.0 that is too damped to count as a plasmon. With such a loss a zero counts only if its width is under a fifth of its energy, and this one's width is 3.83 eV. The lowest zero that is sharp, or has little loss, is the plasmon at 10.89 eV.", "For light polarised across c, the ε₂ of the transitions between bands is already over 1 at 0.3 eV, the lowest energy that is looked at, so no onset is given. A clear window, in which it stays under 1 just above the plasmon, is looked for only where the plasmon lies under 5 eV.", "At 633 nm, depending on the polarisation, it reflects 54% across c and 62% along c, a contrast of 8 points.", "The absorption of a small sphere of it in water has no strong, clear peak between 0.5 and 5 eV, but rises to 104 μm² per μm³ by 5 eV. The sphere's plasmon needs ε₁ near −3.5 and a small ε₂.", "From 2.75 eV to 3.61 eV, ε₁ is negative for one polarisation and positive for another, and that is the widest of several such stretches. But to count as hyperbolic it has to be larger in size than ε₂ in both, and no such range is 0.05 eV wide. Within that stretch it comes nearest at 2.96 eV, where ε is −3.2 + 9.4i across c and 2.2 + 8.4i along c."]}, "run_times": {"this_property": ["r²SCAN single point with independent-particle optics (10 atoms, 294 k-points, 147-point k-mesh for the optics, 175 bands, k·p interpolation between the k-points): 2.0 min on 4 vCPUs (Intel Xeon)."]}}